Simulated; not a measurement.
{"formula": "YVO4", "space_group": "I4_1/a", "property": "lattice thermal conductivity", "of": {"temperature_K": 300}, "method": {"name": "the phonons' Boltzmann equation with three-phonon, four-phonon and isotope scattering, and wave-like tunnelling between branches, on forces from r²SCAN", "program": "The DFT code, phono3py 4.13 and FourPhonon 1.3, with our own scripts for the force constants", "known_error": "In our test of r²SCAN near 300 K on 44 crystals that are bonded in three dimensions, it lay typically 13% above single crystals' measured values and 50% above polycrystals', and one in ten was off by a factor of 2."}, "notes": ["The crystal is taken as perfectly ordered, and any mixing of its elements on one kind of site, as in a solid solution, would usually lower the conductivity, and greatly if their masses differ widely.", "The conductivity is a mean over directions, for the perfect lattice as it is at 0 K, whether or not that survives to this temperature.", "The force constants were fitted to the forces in 118 randomly displaced supercells, with Born charges found by perturbation theory with r²SCAN.", "The strongest bonds set the cubic forces' share, which says little of a loosely held atom.", "The carriers' medians are weighted by the heat that each mode carries, and that of the free path needn't be the product of the other two. These medians follow whichever modes still carry the heat, so more scattering can raise them.", "Branches are counted from the lowest at each wavevector.", "The phonons' mesh has 810 wavevectors, and a listed mode's share of the heat is that of all its equivalent wavevectors together. The modes nearest Γ also stand for the longer waves that the mesh misses, so their shares, and those of the lowest frequencies, depend on the mesh.", "Tunnelling between branches is in the conductivity, and is left out of the shares of the heat and of the medians. Tunnelling isn't calculated again for any figure in grains, with one isotope or without four-phonon scattering.", "The grains' walls are taken to scatter every phonon.", "Wavevectors q are in the reciprocal axes of the conventional cell.", "The remaining notes are on the crystal's structure and ground state.", "A real form can lie above another if it is made at high pressure or temperature. DFT can also misrank two forms, as r²SCAN puts rutile above anatase, and hcp Co above bcc.", "In our tests on thirteen oxides of pentavalent V, the gap in r²SCAN was from 13% narrower than the measured one to 30% wider, and more often wider."], "values": {"conductivity_W_per_m_K": 7.5, "conductivity_by_axis_W_per_m_K": {"a": 8.0, "b": 8.0, "c": 6.4}, "isotopically_pure_conductivity_W_per_m_K": 7.5, "conductivity_in_100_nm_grains_W_per_m_K": 5.6, "lattice_thermal_diffusivity_mm2_per_s": 2.9, "isochoric_heat_capacity_MJ_per_m3_K": 2.6, "heat_carriers": {"median_free_path_nm": 25, "median_speed_km_per_s": 3.4, "median_lifetime_ps": 6.1, "percent_of_heat_capacity_that_carries_half_the_heat": 1.6}, "frequency_below_which_heat_is_carried_cm-1": {"50%": 87, "90%": 235}, "percent_of_heat_by_frequency_cm-1": {"0 to 50": 20, "50 to 100": 37, "100 to 150": 21, "150 to 200": 8, "200 to 250": 4, "250 to 300": 3, "300 to 350": 2, "over 350": 4}, "percent_of_heat_by_branch": {"1": 27, "2": 25, "3": 24, "4": 3, "5": 3, "6": 2, "7 to 36": 17}, "modes_that_carry_the_most_heat": [{"branch": 3, "at": "q = (1/9, 0, 0)", "equivalent_wavevectors": 4, "frequency_cm-1": 54, "speed_km_per_s": 7.3, "lifetime_ps": 18, "percent_of_heat": 3.9}, {"branch": 3, "at": "q = (1/9, 0, 1/5)", "equivalent_wavevectors": 8, "frequency_cm-1": 66, "speed_km_per_s": 6.8, "lifetime_ps": 10, "percent_of_heat": 3.1}, {"branch": 2, "at": "q = (1/9, 0, 0)", "equivalent_wavevectors": 4, "frequency_cm-1": 28, "speed_km_per_s": 4.7, "lifetime_ps": 33, "percent_of_heat": 3.0}, {"branch": 1, "at": "q = (1/9, 0, 1/5)", "equivalent_wavevectors": 8, "frequency_cm-1": 33, "speed_km_per_s": 3.5, "lifetime_ps": 30, "percent_of_heat": 2.4}, {"branch": 1, "at": "q = (1/9, 1/9, 0)", "equivalent_wavevectors": 4, "frequency_cm-1": 37, "speed_km_per_s": 4.4, "lifetime_ps": 36, "percent_of_heat": 2.3}, {"branch": 3, "at": "q = (0, 0, 1/5)", "equivalent_wavevectors": 2, "frequency_cm-1": 41, "speed_km_per_s": 6.7, "lifetime_ps": 29, "percent_of_heat": 2.0}, {"branch": 2, "at": "q = (1/9, 0, 1/5)", "equivalent_wavevectors": 8, "frequency_cm-1": 37, "speed_km_per_s": 4.0, "lifetime_ps": 19, "percent_of_heat": 2.0}, {"branch": 3, "at": "q = (1/9, 1/9, 1/5)", "equivalent_wavevectors": 8, "frequency_cm-1": 84, "speed_km_per_s": 6.6, "lifetime_ps": 7.2, "percent_of_heat": 1.8}], "heat_capacity_weighted_anharmonic_linewidth_percent_of_frequency": 1.6, "cubic_forces_at_classical_thermal_displacements_percent_of_harmonic": 14, "four_phonon_percent_of_heat_carrying_phonons_scattering": 3, "tunnelling_percent_of_conductivity": 5}, "measured": ["Measured on YVO4 (I41/amd): thermal conductivity 7 W/(m K) (single crystal, along a, undoped, approximate literature average).", "Measured on YVO4 (I41/amd): thermal conductivity 8.9 W/(m K) (in the basal plane, 295 K, quasi-one-dimensional flash method).", "Measured on YVO4 (I41/amd): thermal conductivity 12.1 W/(m K) (along c, 295 K, quasi-one-dimensional flash method).", "Measured on YVO4 (I41/amd): thermal conductivity 9.5 W/(m K) (single crystal, along c, undoped, approximate literature average).", "Measured on YVO4 (zircon, I41/amd): thermal conductivity 9.6 W/(m K) (single crystal, along a, 300 K, undoped)."], "structure": {"origin_choice": 2, "cell": {"a": 5.028, "c": 11.203}, "sites": [["Y", "4a", 0, 0.25, 0.125], ["V", "4b", 0, 0.25, 0.625], ["O", "16f", 0.1446, 0.0034, 0.2946]], "relaxed_in": "r²SCAN", "starting_structure": "a calculated one from the Materials Project"}, "ground_state": {"method": "r²SCAN", "program": "dft", "energy_above_hull_meV_per_atom": 24, "magnetic_order": "none"}, "notes_on_the_results": {"notes": ["The conductivity would be 3% higher without four-phonon scattering, and unchanged in the relaxation-time approximation.", "Our own correction for the longest sound waves, which phono3py's mesh samples poorly, gives 11% of the conductivity.", "A separate calculation of its harmonic spectrum, by frozen waves, found no imaginary mode at its own wavevectors.", "The remaining notes are on the crystal's structure and ground state.", "The crystal lies 24 meV per atom above another structure of this formula, a measured one (COD 9009764) in space group I4_1/amd."]}, "run_times": {"this_property": ["Drawing of randomly displaced supercells: 2 s on 4 vCPUs (AMD EPYC).", "r²SCAN single point, 24 runs (60 atoms): from 9 s to 14 s (both of those: 2×2×2 k-mesh) on 16 vCPUs, summing to 4.3 min.", "r²SCAN single point, 98 runs: from 10 s (36 atoms, 2×2×2 k-mesh) to 35 s (48 atoms, 2×2×2 k-mesh) on 4 vCPUs (AMD EPYC), summing to 30 min.", "r²SCAN DFPT permittivity and Born charges with their ground state (12 atoms, 75 k-points, 75-point k-mesh for the density and further k-points of its own for the field's response): 6 s on 16 vCPUs (AMD EPYC).", "phono3py and FourPhonon, phonon Boltzmann transport with three-phonon scattering and randomly sampled four-phonon processes, after a fit of force constants to given forces (12 atoms, 810 three-phonon q-points): 4.1 min on 16 vCPUs (AMD EPYC).", "Together these used 4.3 vCPU-hours."]}}